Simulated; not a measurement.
{"property": "binding energies and charge levels of a defect pair", "host": "wurtzite GaN", "formula": "GaN", "space_group": "P6_3mc", "defect": "C on a site of Ga next to an interstitial N", "symbol": "C_Ga–N_i", "method": "The defects' values and the gaps are calculated by DFT, and not measured. The main ones are the hybrid HSE06's, with r²SCAN's beside them where those were obtained. The program is the DFT code, a plane-wave PAW code, at 420 eV, with one mean-value k-point in each supercell. In every functional the cell is held at r²SCAN's lattice, and the host's sites and the distances between them are r²SCAN's. At each charge r²SCAN relaxed many starts in the small cell (sites, bonds made or broken, spins and random moves), and the best of those in the main cell. HSE06 then relaxed the best few at the charges that might be stable, with further starts where a carrier might settle on one atom. Charged cells have Kumagai and Oba's correction (Phys. Rev. B 89, 195205), by our own code, with the static permittivity. Band edges are the perfect crystal's in the same functional, a hybrid's from a coarse mesh plus r²SCAN's change to a fine one, and they aren't shifted to the measured gap. As a check of the size, r²SCAN's lowest structures were relaxed again in the large cell. There is no spin–orbit coupling, dispersion term or vibrational energy. Each run's spin is collinear and fixed. Open shells with no net spin were tried only on dangling bonds in a covalent crystal, or where some moments had turned over by themselves. Holes on separate anions were mostly tried only with parallel spins, so their net spin is undecided.", "known_error": "Against 60 measured levels of pairs, most of them in Si and none a deep one in an oxide, this method's HSE06 missed by 0.09 eV on average and by at most 0.42, so close levels or spins may be in the wrong order, and 14 of the 60 came out metastable or at or beyond a band's edge. Against 18 measured binding energies HSE06 missed by 0.21 eV on average and by at most 0.74, nearly always binding too strongly. Other functionals' values weren't checked against measurements. Levels in wide-gap oxides and nitrides are probably less sure, since they move with the share of exact exchange. The large cell moved about 95% of r²SCAN's levels and bindings by 0.09 eV or less, though it tends to move a layered host's further. Searching 61 defects again, with three times the random moves, found a lower state in HSE06 for 5 of them, by 0.2 to 0.5 eV, and at 7 of 183 stable charges.", "definitions": "The two parts are nearest neighbours of their kinds of site, and an interstitial lies beside its partner or on an atom beside it. A binding energy is the separate parts' energy less the pair's, so it's positive where they attract. At a fixed charge the parts share it in the cheapest way that their counted states allow, which may leave a hole (h⁺) or an electron (e⁻) to the crystal. At a given Fermi level each has its own stable charge, and electrons come and go at that level. A neutral defect is the lowest of its neutral state and its charged ones with their carriers given to the crystal, at the band's edge or self-trapped. Each charge has the lowest sites, shape and spin that were found for it, so a level may join states on unlike sites. Levels are thermodynamic. Stable charges, structures and unlabelled values are HSE06's. A level at or just beyond an edge is of a localised state, and may lie inside the real gap, above all where HSE06's is too narrow. Another functional's values are for the same charges, from its own valence band, and may lie outside its own gap. They're left out where no such state was obtained in it, or its lowest isn't counted. A state isn't counted if a carrier has over 30% of its weight spread on the far half of the atoms, so shallow, hydrogen-like levels are missing, and such a donor or acceptor shows as charged across the gap. Nor is one in which the host breaks down at an extreme charge, by joining its anions with more holes than the parts bring or by further atoms leaving their sites, though most that have a milder charge's shape do count, as do most pairs with v_O at +2. Such states weren't searched in full. A state's energy is its cell's less the perfect cell's, with its electrons exchanged at the valence band's top and no reservoir for its atoms. Its nearest atoms are in Å from its middle. An atom's moment is the spin in its share of the cell, which can be a neighbour's dangling bond's. A small v is a vacancy.", "notes_with_values_in_HSE06_unless_they_name_another_method": [], "band_gap_eV": {"HSE06": 3.2, "r2SCAN": 2.35}, "binding_energies": {"at_fixed_charge": [{"reaction": "C_Ga(+1) + N_i(+2) → C_Ga–N_i(+3)", "binding_eV": {"HSE06": 1.73, "r2SCAN": 1.56, "r2SCAN_in_the_large_cell": 1.54}}, {"reaction": "C_Ga(+1) + N_i(+1) → C_Ga–N_i(+2)", "binding_eV": {"HSE06": 1.5, "r2SCAN": 1.35, "r2SCAN_in_the_large_cell": 1.34}}, {"reaction": "C_Ga(+1) + N_i(0) → C_Ga–N_i(+1)", "binding_eV": {"HSE06": 2.32, "r2SCAN": 2.38, "r2SCAN_in_the_large_cell": 2.37}}, {"reaction": "C_Ga(+1) + N_i(-1) → C_Ga–N_i(0)", "binding_eV": {"HSE06": 3.65, "r2SCAN": 3.61, "r2SCAN_in_the_large_cell": 3.58}}], "by_fermi_level_in_HSE06": [{"fermi_level": "the valence band's top", "reaction": "C_Ga(+2) + N_i(+3) + 2 e⁻ → C_Ga–N_i(+3)", "binding_eV": {"HSE06": 1.55}}, {"fermi_level": "mid-gap", "reaction": "C_Ga(+1) + N_i(+1) + 2 e⁻ → C_Ga–N_i(0)", "binding_eV": {"HSE06": 2.25}}, {"fermi_level": "the conduction band's bottom", "reaction": "C_Ga(+1) + N_i(-1) → C_Ga–N_i(0)", "binding_eV": {"HSE06": 3.65}}], "between_neutral_defects_in_HSE06": {"binding_eV": {"HSE06": 4.25}, "with_their_carriers_in_the_crystal": ["C_Ga(+1)"]}}, "stable_charges_in_HSE06": [3, 2, 1, 0], "charge_transition_levels": [{"transition": "(+3/+2)", "above_valence_band_eV": {"HSE06": 0.56, "r2SCAN": 0.04, "r2SCAN_in_the_large_cell": 0.04}, "below_conduction_band_in_HSE06_eV": 2.64}, {"transition": "(+2/+1)", "above_valence_band_eV": {"HSE06": 1.18, "r2SCAN": 0.44, "r2SCAN_in_the_large_cell": 0.45}, "below_conduction_band_in_HSE06_eV": 2.02}, {"transition": "(+1/0)", "above_valence_band_eV": {"HSE06": 1.27, "r2SCAN": 0.82, "r2SCAN_in_the_large_cell": 0.84}, "below_conduction_band_in_HSE06_eV": 1.93}], "parts_alone": {"C_Ga": {"stable_charges_in_HSE06": [2, 1], "charge_transition_levels": [{"transition": "(+2/+1)", "above_valence_band_eV": {"HSE06": 0.16, "r2SCAN": -0.27, "r2SCAN_in_the_large_cell": -0.27}, "below_conduction_band_in_HSE06_eV": 3.04}]}, "N_i": {"stable_charges_in_HSE06": [3, 2, 1, 0, -1], "charge_transition_levels": [{"transition": "(+3/+2)", "above_valence_band_eV": {"HSE06": 0.02, "r2SCAN": -0.53, "r2SCAN_in_the_large_cell": -0.51}, "below_conduction_band_in_HSE06_eV": 3.18}, {"transition": "(+2/+1)", "above_valence_band_eV": {"HSE06": 0.33, "r2SCAN": -0.17, "r2SCAN_in_the_large_cell": -0.16}, "below_conduction_band_in_HSE06_eV": 2.86}, {"transition": "(+1/0)", "above_valence_band_eV": {"HSE06": 1.99, "r2SCAN": 1.48, "r2SCAN_in_the_large_cell": 1.48}, "below_conduction_band_in_HSE06_eV": 1.2}, {"transition": "(0/-1)", "above_valence_band_eV": {"HSE06": 2.6, "r2SCAN": 2.05, "r2SCAN_in_the_large_cell": 2.05}, "below_conduction_band_in_HSE06_eV": 0.6}]}}, "states": [{"method": "HSE06", "charge": 4, "stable_for_fermi_levels_eV": null, "net_spin_μB": 0, "structure": "One C lies 0.72 Å from a 4-fold site of Ga, with 3 N at 1.33 to 1.45 Å. One N lies 0.73 Å from a 4-fold site of Ga, with 2 N at 1.26 to 1.33 Å and 1 C at 1.45 Å. Those two atoms are 1.45 Å apart.", "energy_eV": {"HSE06": 3152.332}, "of_which_Kumagai_Oba_correction_eV": 2.414}, {"method": "HSE06", "charge": 3, "stable_for_fermi_levels_eV": [0.0, 0.56], "net_spin_μB": 1, "structure": "One N lies 0.71 Å from a 4-fold site of Ga, with 2 N at 1.38 Å and 1 C at 1.41 Å. One C lies 0.70 Å from a 4-fold site of Ga, with 3 N at 1.33 to 1.41 Å. Those two atoms are 1.41 Å apart. Its largest moments, in μB, are 0.48 on N, 0.14 on N and 0.14 on N.", "energy_eV": {"HSE06": 3152.209}, "of_which_Kumagai_Oba_correction_eV": 1.35, "nearest_atoms": ["N 0.00 -0.59 -0.39", "C 0.00 0.59 0.39", "N 0.00 0.35 1.70", "N 0.00 1.72 -0.35", "N 1.26 -1.02 -0.74", "N -1.26 -1.01 -0.74", "Ga 0.00 2.06 2.65"], "next_state_found": {"method": "HSE06", "higher_by_eV": {"HSE06": 0.1}, "net_spin_μB": 1, "structure": "One C lies 0.70 Å from a 4-fold site of Ga, with 3 N at 1.34 to 1.41 Å. One N lies 0.71 Å from a 4-fold site of Ga, with 2 N at 1.37 to 1.39 Å and 1 C at 1.41 Å. Those two atoms are 1.41 Å apart. Its largest moments, in μB, are 0.47 on N, 0.16 on N and 0.13 on N."}}, {"method": "HSE06", "charge": 2, "stable_for_fermi_levels_eV": [0.56, 1.18], "net_spin_μB": 0, "structure": "One N lies 0.79 Å from a 4-fold site of Ga, with 1 C at 1.40 Å and 2 N at 1.49 Å. One C lies 0.67 Å from a 4-fold site of Ga, with 3 N at 1.34 to 1.40 Å. Those two atoms are 1.40 Å apart.", "energy_eV": {"HSE06": 3152.769}, "of_which_Kumagai_Oba_correction_eV": 0.577, "nearest_atoms": ["N 0.00 -0.63 -0.29", "C 0.00 0.63 0.29", "N 0.00 0.51 1.63", "N 0.00 1.76 -0.48", "N 1.34 -0.86 -0.90", "N -1.34 -0.86 -0.90", "Ga -1.56 -2.69 -0.18", "Ga 1.56 -2.69 -0.18"], "next_state_found": {"method": "HSE06", "higher_by_eV": {"HSE06": 0.1}, "net_spin_μB": 0, "structure": "One N lies 0.82 Å from a 4-fold site of Ga, with 1 C at 1.41 Å and 2 N at 1.49 to 1.50 Å. One C lies 0.68 Å from a 4-fold site of Ga, with 3 N at 1.35 to 1.41 Å. Those two atoms are 1.41 Å apart."}}, {"method": "HSE06", "charge": 1, "stable_for_fermi_levels_eV": [1.18, 1.27], "net_spin_μB": 1, "structure": "One N lies between the sites, with 1 C at 1.30 Å and 1 N at 1.39 Å. One C lies 0.61 Å from a 4-fold site of Ga, with 3 N at 1.30 to 1.43 Å. Those two atoms are 1.30 Å apart. Its largest moments, in μB, are 0.74 on N and 0.11 on N.", "energy_eV": {"HSE06": 3153.948}, "of_which_Kumagai_Oba_correction_eV": 0.131, "nearest_atoms": ["N -0.37 -0.01 0.53", "C 0.37 0.01 -0.53", "N -0.07 0.50 1.79", "N 1.36 0.98 -0.91", "N 0.16 -1.26 -1.16", "Ga -0.05 -1.47 2.35", "Ga -1.55 -2.21 -0.30", "N -1.86 1.46 -1.07", "Ga -1.72 1.38 2.34", "Ga 1.62 -2.39 -0.34"], "next_state_found": {"method": "HSE06", "higher_by_eV": {"HSE06": 0.04}, "net_spin_μB": 1, "structure": "One C lies 0.36 Å from a 4-fold site of Ga, with 4 N at 1.44 to 1.54 Å. One N lies between the sites, with 1 N at 1.33 Å, 1 C at 1.44 Å and 1 Ga at 2.21 Å. Those two atoms are 1.45 Å apart. Its largest moments, in μB, are 0.56 on N and 0.26 on N."}}, {"method": "HSE06", "charge": 0, "stable_for_fermi_levels_eV": [1.27, 3.2], "net_spin_μB": 0, "structure": "One N lies between the sites, with 1 C at 1.28 Å, 1 N at 1.39 Å and 1 Ga at 2.14 Å. One C lies 0.65 Å from a 4-fold site of Ga, with 3 N at 1.28 to 1.45 Å. Those two atoms are 1.28 Å apart.", "energy_eV": {"HSE06": 3155.216}, "of_which_Kumagai_Oba_correction_eV": 0, "nearest_atoms": ["N -0.30 -0.06 0.56", "C 0.30 0.06 -0.56", "N -0.15 0.62 1.77", "N 1.22 1.07 -1.00", "N 0.04 -1.20 -1.24", "Ga -0.18 -1.39 2.23", "Ga 1.49 -2.31 -0.43", "Ga -1.68 -2.12 -0.40", "Ga -1.83 1.47 2.21"], "next_state_found": {"method": "HSE06", "higher_by_eV": {"HSE06": 0.1}, "net_spin_μB": 0, "structure": "One C lies 0.63 Å from a 4-fold site of Ga, with 3 N at 1.27 to 1.45 Å. One N lies between the sites, with 1 C at 1.27 Å, 1 N at 1.40 Å and 1 Ga at 2.31 Å. Those two atoms are 1.27 Å apart."}}, {"method": "HSE06", "charge": -1, "stable_for_fermi_levels_eV": null, "net_spin_μB": 1, "structure": "One C lies 0.85 Å from a 4-fold site of Ga, with 2 N at 1.16 to 1.31 Å. One N lies 0.69 Å from a 4-fold site of Ga, with 1 C at 1.16 Å, 4 N at 2.12 to 2.75 Å and 2 Ga at 2.61 to 2.69 Å. Those two atoms are 1.16 Å apart. Of the host's other atoms, these have drawn together: N–Ga from 3.23 to 2.16 Å. Its largest moments, in μB, are 0.76 on N and 0.10 on C.", "energy_eV": {"HSE06": 3159.515}, "of_which_Kumagai_Oba_correction_eV": 0.167}, {"method": "HSE06", "charge": -2, "stable_for_fermi_levels_eV": null, "net_spin_μB": 0, "structure": "One C lies 0.85 Å from a 4-fold site of Ga, with 2 N at 1.15 to 1.32 Å. One N lies 0.66 Å from a 4-fold site of Ga, with 1 C at 1.15 Å, 5 N at 2.45 to 3.10 Å and 5 Ga at 2.56 to 3.16 Å. Those two atoms are 1.15 Å apart. Of the host's other atoms, these have drawn together: N–Ga from 3.23 to 2.09 Å.", "energy_eV": {"HSE06": 3162.019}, "of_which_Kumagai_Oba_correction_eV": 0.648}], "search": {"charges_tried": [-2, -1, 0, 1, 2, 3, 4, 5, 6], "r2SCAN_relaxations_in_the_small_cell": 583, "r2SCAN_relaxations_in_the_main_cell": 71, "HSE06_relaxations": 39}, "host_crystal": {"lattice": "relaxed in r²SCAN", "primitive_cell_Å": ["3.1830 0.0000 0.0000", "-1.5915 2.7566 0.0000", "0.0000 0.0000 5.1833"], "atoms_Å": ["Ga 0.0000 1.8377 0.0001", "Ga 1.5915 0.9189 2.5917", "N 0.0000 1.8377 1.9530", "N 1.5915 0.9189 4.5447"], "static_permittivity_in_r2SCAN_xx_yy_zz": [9.6, 9.6, 10.6], "supercells": {"small": {"atoms": 72, "nearest_image_Å": 9.9}, "main": {"atoms": 156, "nearest_image_Å": 12.6, "matrix": [[3, -1, 1], [-2, -3, 2], [1, -2, -2]], "k_point": [0.23, 0.27, 0.25]}, "large": {"atoms": 312, "nearest_image_Å": 16.4}}}, "run_times": ["search of many r²SCAN relaxations, four at a time, in the small cell, 14 runs (72 to 73 atoms): 980 to 1,670 s each on 16 vCPUs (AMD EPYC).", "r²SCAN relaxation, in the main cell, 72 runs: 49 to 510 s each on 8 vCPUs (AMD EPYC, Intel Xeon).", "HSE06 band edges, in the primitive cell (4 atoms): 11 s on 32 vCPUs (AMD EPYC).", "r²SCAN band edges, in the primitive cell, 2 runs (4 atoms): 6 to 9 s each on 32 vCPUs (AMD EPYC).", "HSE06 relaxation, in the main cell, 40 runs: 6 to 21 s each on one H100.", "r²SCAN relaxation, in the large cell: 58 s on 32 vCPUs (AMD EPYC).", "r²SCAN relaxation, in the large cell, 5 runs: 7 to 10 s each on one H100."]}